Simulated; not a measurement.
{"formula": "BaLaAu10", "space_group": "Pmmm", "property": "optical response and colour of a metal", "method": {"name": "r²SCAN", "program": "dft", "known_error": "In our tests on 21 metals, its reflectance near 633 nm missed the measured one by 4 percentage points in the median, but by 19 to 28 in copper, TiN and AuAl₂, and in an earlier test by 38 in VN."}, "notes": ["The spectrum is that of independent particles, without local fields or spin–orbit coupling. The free electrons' damping isn't calculated, but taken as 0.1 eV. The transitions between bands are smeared by 0.1 eV, and their lifetimes, which would smooth peaks and dips, are left out.", "A reflectance is a flat surface's at normal incidence, and the colour is that of its mirror reflection in daylight. They and ε are means over polarisations. The film is free-standing and has that mean ε, and the sunlight is AM1.5G. The sphere is far smaller than the wavelength, and a value for a range is a mean over photon energy.", "r²SCAN puts the filled d bands of Au too high, so any transitions from them begin too low, in a true metal by some tenths of an eV. r²SCAN misplaces the f levels of La, so the transitions from or to them are unreliable.", "The lowest plasmon is taken as the first energy at which ε₁ rises through zero with an ε₂ under 2, or under 5 if that zero is sharp."], "values": {"unscreened_plasma_energy_of_free_electrons_eV": 4.85, "least_unscreened_plasma_energy_over_polarisations_eV": 3.54, "polarisation_of_plasmon_and_onset": "along a", "lowest_plasmon_eV": null, "interband_onset_eV": null, "reflectance_percent": {"450 nm": 43, "550 nm": 51, "633 nm": 63, "650 nm": 63}, "permittivity_at_633_nm": {"ε1": -6.8, "ε2": 10}, "interband_ε2": {"0.5 eV": 78, "0.75 eV": 38, "1 eV": 19, "1.25 eV": 13, "1.5 eV": 11, "2 eV": 9.3, "3 eV": 8.3, "5 eV": 6.0}, "plasmonic_quality_−ε1/ε2_at_633_nm": 0.67, "colour_CIELAB": {"L*": 77, "a*": 9, "b*": 11, "C*": 15}, "sunlight_absorbed_by_an_opaque_piece_percent": 36, "daylight_through_a_10_nm_film_percent": 47, "width_of_hyperbolic_range_eV": 0.0, "absorption_of_a_small_sphere_in_water_um2_per_um3": {"400 to 700 nm": 27, "700 to 1350 nm": 6.0}, "mean_interband_ε2_from_800_to_2500_nm": 27}, "structure": {"cell": {"a": 4.611, "b": 5.716, "c": 9.864}, "sites": [["Ba", "1a", 0, 0, 0], ["La", "1g", 0, 0.5, 0.5], ["Au", "1d", 0.5, 0, 0.5], ["Au", "1f", 0.5, 0.5, 0], ["Au", "2q", 0, 0, 0.3391], ["Au", "2r", 0, 0.5, 0.1746], ["Au", "4v", 0.5, 0.2543, 0.2569]], "relaxed_in": "r²SCAN", "starting_structure": "a calculated one from the Alexandria database"}, "ground_state": {"method": "r²SCAN", "program": "dft", "energy_above_hull_meV_per_atom": 37, "magnetic_order": "none"}, "notes_on_the_results": {"notes": ["The free electrons' plasma energy is 4.85 eV (6.7 along a, 3.5 along b and 3.7 along c). The plasmon is given for light polarised along a, where the crystal conducts best. That polarisation's ε₁ first rises through zero at 3.61 eV, but with an ε₂ of 5.6 that is too damped to count as a plasmon. That polarisation has no plasmon up to 22 eV.", "Up to 8 eV, the mean ε₂ of the transitions between bands has a local peak of 8.5 at 2.8 eV. For light polarised along a, the ε₂ of the transitions between bands is already over 1 at 0.3 eV, the lowest energy that is looked at, so no onset is given.", "At 633 nm, by axis, ε is −12 + 4.9i along a, −4.7 + 12i along b and −3.6 + 13i along c. Depending on the polarisation, it reflects 82% along a, 55% along b and 53% along c, a contrast of 29 points.", "Between 0.5 and 5 eV, a small sphere of it in water absorbs with its most prominent peak at 2.32 eV, where its cross-section for each volume is 35 μm² per μm³ and ε is −4.8 + 4.5i for the polarisation that absorbs most. By 5 eV that cross-section has risen further, to 71. The sphere's plasmon needs ε₁ near −3.5 and a small ε₂.", "From 2.32 eV to 3.40 eV, ε₁ is negative for one polarisation and positive for another, and that is the widest of several such stretches. But to count as hyperbolic it has to be larger in size than ε₂ in both, and no such range is 0.05 eV wide. Within that stretch it comes nearest at 2.56 eV, where ε is −3.5 + 7.1i along a, 2.0 + 9.2i along b and 0.99 + 8.8i along c."]}, "run_times": {"this_property": ["r²SCAN single point with independent-particle optics (12 atoms, 252 k-points, 126-point k-mesh for the optics, 198 bands, k·p interpolation between the k-points): 2.8 min on 4 vCPUs (AMD EPYC)."]}}